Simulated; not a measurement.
{"formula": "Y2SiO5", "space_group": "C2/c", "property": "the electronic and static permittivities, Born charges and optical vibrations at Γ", "method": {"name": "the dielectric response, starting from the crystal as relaxed in RPBE", "program": "our DFT code", "run_in": "RPBE", "as_run": ["Our DFT code calculated the response to a field and the vibrations at Γ by perturbation theory in RPBE, for the relaxed crystal."], "by_quantity": ["birefringence: RPBE, of the electrons alone, at long wavelengths; in size", "refractive index: RPBE, of the electrons alone, at long wavelengths"], "in_general": "Perturbation theory gives the electronic permittivity and, except in most magnets, the Born charges. Where it can't take the ground state's functional, another stands in. Harmonic vibrations give the ions' part. Against measurements, r²SCAN's electronic permittivity was typically 5% off (HSE06's 2%), at worst 31% high or 66% low, and the top frequency 3%. Across 120 crystals, r²SCAN's static permittivity was typically 4% off below 20, and 21% above. Our DFT code gives the electrons' response and force constants. A repeat uses VASP. Our own scripts take slopes where runs give only forces or Berry phases, impose symmetry and sum rules, find the modes, and apply Gonze and Lee's formulas."}, "notes": ["Our DFT code calculated the response to a field and the vibrations at Γ by perturbation theory in RPBE, for the relaxed crystal."], "values": {"electronic_permittivity": 3.44, "static_permittivity": 12.9, "refractive_index": 1.853, "birefringence": 0.026, "lowest_optical_vibration_at_Γ_in_cm⁻¹": 76, "highest_vibration_at_Γ_without_the_longitudinal_shift_in_cm⁻¹": 926, "highest_vibration_at_Γ_with_the_longitudinal_shift_in_cm⁻¹": 974}, "structure": {"cell": {"a": 14.589, "b": 6.886, "c": 10.66, "beta": 121.95}, "sites": [["Y", "8f", 0.0385, 0.2437, 0.4723], ["Y", "8f", 0.1435, 0.1136, 0.8398], ["Si", "8f", 0.1816, 0.4098, 0.3053], ["O", "8f", 0.0153, 0.0919, 0.8939], ["O", "8f", 0.0902, 0.4839, 0.1366], ["O", "8f", 0.1236, 0.2183, 0.3314], ["O", "8f", 0.2033, 0.1481, 0.6786], ["O", "8f", 0.2017, 0.4226, 0.9278]], "relaxed_in": "RPBE", "starting_structure": "a measured one from the Crystallography Open Database"}, "notes_on_the_results": {"notes": ["Electronic permittivity ε∞, with the ions held: 3.41 along b, and from 3.40 to 3.50 in the plane of a and c, with a mean of 3.44. Well below the gap and above the vibrations, the mean gives a refractive index of 1.853, and the birefringence is 0.026.", "Born charges in e, as means over directions, with their range over an element's sites: Y +3.73 to +3.76, Si +3.25, O −2.37 to −2.06.", "Static permittivity, with the ions free and the cell held: 12.8 along b, and from 10.7 to 15.3 in the plane of a and c, with a mean of 12.9. Of the 9.48 that the ions add to the mean, 1.47 comes from the vibration at 175 cm⁻¹ (kinetic energy 68% O and 24% Y). The lowest vibration that adds 0.1 or more is at 101 cm⁻¹ (82% Y and 16% O), and adds 0.42. The polar vibrations' mean frequency, weighted by what each adds and taken over inverse squares, is 194 cm⁻¹.", "Optical vibrations at Γ, without the longitudinal shift, run from 76 to 926 cm⁻¹, and number 93. The lowest one's kinetic energy is 64% Y and 32% O, and the highest one's 58% O and 41% Si. With the field that a long polar wave brings, the highest frequency in any direction is 974 cm⁻¹."]}, "run_times": {"this_calculation": ["Our DFT code, RPBE DFPT Γ-point phonons, permittivity and Born charges with their ground state (32 atoms, 24 k-points, 96-point k-mesh for the field's response in a reduced basis): 7.8 min on 16 vCPUs (AMD EPYC)."]}}